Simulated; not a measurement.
{"formula": "Sc2TiO5", "space_group": "Cmc2_1", "property": "second-order optical susceptibility", "method": {"name": "r²SCAN perturbation theory to third order, for the electrons at low frequency with the ions held", "program": "The DFT code, with our own scripts for the figures over directions", "known_error": "In our tests on 17 crystals with gaps over 1.5 eV in r²SCAN, a main entry was typically 15% from the one measured with infrared light and at worst 3 times it, in NaNO₂, and small entries were far rougher."}, "notes": ["The response has local fields but no excitons, and keeps r²SCAN's own gap, which is about 3.7 eV on its k-mesh, though a mesh can miss the band edges.", "d is half of χ⁽²⁾, in Voigt's notation with x, y and z along a, b and c. Symmetry, and Kleinman's at low frequency, gives the entries that aren't listed, and all change sign in the inverted crystal.", "A powder's d is Kurtz and Perry's root mean square over orientations, which ignores phase matching. The largest d is a size, without its sign.", "The remaining notes are on the crystal's structure and ground state.", "In a wide-gap oxide of Ti, V, Nb, Ta, Mo or W, the gap in r²SCAN is typically 0 to 15% below the measured edge of absorption, by our tests."], "values": {"powder_d_pm_per_V": 1.45, "largest_d_with_pump_and_harmonic_polarised_alike_pm_per_V": 2.43, "light_polarised_for_that_d": "along c", "d_pm_per_V": {"d33": 2.42, "d31": 1.2, "d32": 0.13}, "refractive_indices_for_light_polarised": {"along a": 2.103, "along b": 2.112, "along c": 2.075}, "miller_ratio_pm_per_V": 0.037}, "structure": {"cell": {"a": 3.844, "b": 10.14, "c": 10.242}, "sites": [["Sc", "4a", 0, 0.1372, 0], ["Sc", "4a", 0, 0.1943, 0.3129], ["Ti", "4a", 0, 0.1331, 0.6226], ["O", "4a", 0, 0.0371, 0.1824], ["O", "4a", 0, 0.0539, 0.455], ["O", "4a", 0, 0.2289, 0.8049], ["O", "4a", 0, 0.3008, 0.4957], ["O", "4a", 0, 0.3148, 0.1332]], "relaxed_in": "r²SCAN", "starting_structure": "a calculated one from the Materials Project"}, "ground_state": {"method": "r²SCAN", "program": "dft", "energy_above_hull_meV_per_atom": 0, "magnetic_order": "none"}, "notes_on_the_results": {"notes": ["Miller's ratio is the powder's d over the cube of the mean linear susceptibility. The run bounds its own numerical error at 0.01 pm/V in an entry of d."]}, "run_times": {"this_property": ["r²SCAN DFPT Raman tensors and χ⁽²⁾ with their ground state (16 atoms, 32 k-points, 256-point k-mesh for the field's response in a reduced basis): 23 min on 16 vCPUs (AMD EPYC)."]}}